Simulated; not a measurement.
{"title": "A matched pair for the selective deposition of Ru: Ru(EtCp)₂, with imidazole as the inhibitor, on Ru(0001) and on SiOCH", "precursor": "Ru(EtCp)₂ [bis(ethylcyclopentadienyl)ruthenium]", "inhibitor": "imidazole", "series": ["Selective deposition: Ru(EtCp)₂ [bis(ethylcyclopentadienyl)ruthenium], after each inhibitor, on two surfaces. The first is bare Ru(0001), and the second is methylated amorphous SiO₂ (a model of SiOCH), with 2.8 Si–CH₃ and 1.4 OH per nm²"], "method": "Plane-wave PAW DFT, on periodic slabs. Learned potentials quenched any glass and proposed the poses and paths, and r²SCAN+rVV10 refined the lowest, so it gives the structures, bond lengths and charges. The other functionals' energies are single points on those structures, with hybrids only where the slab has a gap. A lower pose or path may exist, and only a few sorts of first reaction were searched. On a layer those were up to three sorts at what is left of the surface, and one attack on the inhibitor.", "known_errors": "Such calculations failed our test of whether they predict a measured selectivity. A kinetic rule, which we fixed beforehand, turned their energies into a call of growth on one surface, on the other, or with no selectivity. It was right for 22 of 50 published cases (44%), where always saying “no selectivity” is right for 25. Of the 25 selective cases it got 6 and had 3 backwards, and it called 9 of the other 25 selective. Where all the functionals agreed it was right for 19 of 38. On 24 further cases it got 11, as does that same guess. This tests the slabs, the energies and that rule together, and says nothing of any one energy's accuracy. The simpler comparisons of rates that are given here weren't tested themselves, and neither they nor the methods' agreement should be read as a forecast of whether or where a film grows. Each surface is one small, ideal patch, which is taken to stay as it is. A rate is that of the most reactive site that was found, however scarce, so a face with few such sites can seem as reactive as one with many. Steps, grain boundaries, dirt, later reactions, the precursor's decomposition in the gas and the growth of nuclei are left out, so a ratio of first steps' rates isn't a film's selectivity. This method's transition states missed our check against measurements: r²SCAN+rVV10 put 18 of 19, mostly of small molecules on silicon and metals, lower against the gas than experiments do, and was off by 0.38 eV on average (76% of their mean size, or 3.7 decades in a rate at 250 °C), and rev-vdW-DF2 by 0.30 eV (59%). A second check judged r²SCAN+rVV10's mean errors by pass marks that we fixed beforehand. Its measurements are mostly of small molecules, and its desorptions mostly of weakly bound ones, near 200 K. The 55 free-energy barriers to desorption from metals were 22% off, mostly too high, which passes, but is no better than guessing one value for all (rev-vdW-DF2 was 30% off, mostly too low, and misses). Without Au and Ag r²SCAN+rVV10's error is 32%, which would miss. The 31 on bare oxides and graphite were 18% off, which passes (rev-vdW-DF2 was 29% off, and misses). The 20 prefactors of desorption were 1.5 decades off, mostly too high, which only just passes, but is no better than guessing one value for all. The 16 free-energy barriers to a first reaction on metals were 26% off, mostly too low, which misses (rev-vdW-DF2 was 26% off, mostly too low, and misses). The 14 free-energy barriers to a layer's decomposition on metals were 51% off, mostly too high, which misses, and is no better than guessing one value for all (rev-vdW-DF2 was 50% off, and misses). The worst was four times too high, in a perfect layer that left its fragments no free site, and 3 more layers gave no value. The 10 chances that a precursor reacts at a collision were 4.2 decades off, too high in 8, which misses, and is no better than guessing one value for all (rev-vdW-DF2 was 4.0 decades off, too high in 8, and misses). About half of those references are our estimates from the dose that saturates a face, whereas the calculation is for its best site. The 12 chances that H₂ or CH₄ reacts at a collision with a metal were 1.6 decades off, too high in 12, which passes (rev-vdW-DF2 was 1.0 decades off, too high in 10, and passes). The 43 full layers' densities were 27% off, which misses. On metals the outcome was right for 42 of 43 molecules that react on heating, and 18 of 27 that leave whole, which misses. Another 5 of its slowest cases hadn't ended. No rate was checked for a precursor of Mo, Ru or Hf, on a native oxide, or for any precursor on a layer. The SiOCH slab may not be in its lowest form. ", "definitions": "Energies are electronic ones, in eV, with no zero-point term. A binding energy, a top and a reaction energy count from the surface and the molecule apart, and are negative where they lie lower. A reaction's top is its highest saddle, or what stands in for one, and its products may lie higher still. Its barrier is that top above the whole molecule's bound state, as it's given. No barrier was searched between that state and the gas or a path's start, so the desorption barrier is taken as the binding's size. A reaction's values are those of the site where its path was followed, and its product may lie lower at another. A table of the fastest reaction's rates takes each method's own fastest at each temperature. But on a layer each reaction's way in from the gas was followed too, and gives the top where it's the harder step. A star marks what is bound to the surface, and ·H a molecule or ligand that has taken up a hydrogen.", "rates": {"about": "Rates are by transition-state theory, from each named method's energies on r²SCAN+rVV10's structures, with a value for each temperature. The spread is the range of the methods' logarithms. rev-vdW-DF2 and optB88-vdW are close kin, so their agreement shows little. Gases are ideal, with their translation, rigid rotation, symmetry number and spin. Calculated vibrations are r²SCAN+rVV10's harmonic ones, of the whole molecule and of the surface's light atoms that it engages. A small imaginary one counts as real, and any under 50 cm⁻¹ is raised to that. Estimated vibrations come from a rule of ours, which turns a gas's rigid motions into soft vibrations and is fitted to calculated ones, so their prefactors are only typical ones. On 919 calculated states, most of them outside that fit, it misses the free energy's thermal part by 12% on average (about 13-fold in a rate at 280 °C), and by far more with bulky ligands, so it's shifted to match a like calculated state where there is one. For a bulky precursor that is bonded or reacting on an insulator's layer, that shift instead comes from fits of ours to how tightly its structure is held, made on about 4,000 calculated states. With each face left out in turn, they miss those states' thermal part by 5% on average (about threefold in a rate at 250 °C). They're less sure in the most crowded states, and at a top that is no saddle. On a conductor's layer the same fits are used, and are less sure, since they were made on insulators. They're corrected there by half of their mean miss on the clean face, for that precursor or else for others. Every site is taken to cover 0.2 nm², to match the calculated one, to ignore its neighbours and to trap each molecule that strikes it while it's empty. Desorption follows from that by detailed balance. “At once” marks a constant over kT/h, about 10¹³ s⁻¹, where this theory fails and no spread is given. A reaction's rate is how fast an unreacted site is converted for good, if that were its only reaction. A product can fall back until its by-product leaves, or until a further step uses it up, which is assumed to take a second. Only the time that a site spends unreacted is counted, so a rate can exceed that step's. An H atom that splits off an arriving molecule on a metal is assumed not to return. The rate includes the wait for a molecule, so it can't exceed the collisions, and methods that all reach that limit may still differ on the barrier. Tunnelling, other conformers and a weakly bound molecule's free gliding are left out, so the spread isn't the whole error. These are single steps on an ideal face, and not rates of growth.", "celsius": [150, 250, 350], "pressures_Pa": {"precursor": 10, "inhibitor": 100}}, "surfaces": {"Ru(0001)": {"is": "bare Ru(0001)", "work_function_eV": {"r²SCAN+rVV10": 5.15}}, "SiOCH": {"is": "methylated amorphous SiO₂ (a model of SiOCH), with 2.8 Si–CH₃ and 1.4 OH per nm²", "note": "This is one patch of 1.5 nm² of one glass, whose sites differ from each other and from other patches'. It has strained small rings, and hollows about 5 Å deep. Its methyls are all on top, where a real low-k film also has them inside, and often pores.", "slab's_band_edges_from_the_vacuum_eV": {"r²SCAN+rVV10": {"highest_filled": -7.73, "lowest_empty": -1.43}, "HSE06-D3(BJ)": {"highest_filled": -8.57, "lowest_empty": -1.24}}}}, "precursor_on_the_clean_surfaces": {"Ru(0001)": {"cell": "1.01 nm², 64 atoms before the gas, 3×3 k-points and 510 eV", "doubts": ["Some of these results are doubtful; see the notes after them."], "whole_molecule": {"held_by": "3 bonds between its Ru and the face's Ru and 5 bonds between its C and the face's Ru", "shortest_distances_Å": {"its Ru to the face's Ru": 2.56, "its C to the face's Ru": 2.14}, "its_most_stretched_bond": "Ru–C, by 114%", "bader_charge_of_the_bound_molecule_e": -0.38, "binding_energy_eV": {"r²SCAN+rVV10": -3.15, "rev-vdW-DF2": -2.7, "optB88-vdW": -2.62, "spread": "0.53 eV (17%)"}, "vibrations": "calculated", "desorption": {"log10_prefactor_per_second_at_250_C": 18.1, "log10_rate_constant_per_second": {"r²SCAN+rVV10": [-20.3, -13.0, -8.0], "rev-vdW-DF2": [-15.0, -8.6, -4.3], "optB88-vdW": [-14.0, -7.9, -3.7], "spread": [6.3, 5.1, 4.3]}}}, "fastest_reaction_by_r²SCAN+rVV10_at_250_C": {"equation": "Ru(EtCp)₂ → C₁₄H₁₇Ru* + H*, by C–H scission", "doubts": ["Its top is the highest structure on the lowest way through all that DFT's search calculated, and may be no true saddle.", "Some of these results are doubtful; see the notes after them."], "sort": "scission of one of its C–H bonds", "lengths_at_its_top_Å": {"C–H, parting": 1.44}, "bader_charge_of_the_gas's_atoms_at_its_end_e": -0.59, "barrier_eV": {"r²SCAN+rVV10": 0.21, "rev-vdW-DF2": 0.18, "optB88-vdW": 0.22, "spread": "0.04 eV (19%)"}, "reaction_energy_eV": {"r²SCAN+rVV10": -3.94, "rev-vdW-DF2": -3.44, "optB88-vdW": -3.31, "spread": "0.63 eV (16%)"}, "vibrations": "calculated", "log10_prefactor_per_second_at_250_C": 13.0, "notes_on_the_results": {"doubts": ["An approximate top stands in for its transition state, so its rate is rough.", "On its path the molecule comes near its periodic image, so the values include that contact."]}}, "log10_rate_of_the_fastest_reaction_per_site_per_second": {"r²SCAN+rVV10": [4.2, 4.1, 4.1], "rev-vdW-DF2": [4.2, 4.1, 4.1], "optB88-vdW": [4.2, 4.1, 4.1], "spread": [0.0, 0.0, 0.0]}, "other_reactions": [{"equation": "Ru(EtCp)₂ → Ru(EtCp)* + EtCp*", "no_result": "DFT followed it, but its top, its product or its rate was unsound, so its values are left out. As calculated it wasn't clearly faster than those that are given, though it might be."}], "notes_on_the_results": {"doubts": ["The bound molecule comes within 2.3 Å of its periodic image, so its energy includes that contact.", "The bound molecule has a bond far longer than in the gas (Ru–C, by 114%), so it's only loosely called whole. Its binding, and the barriers that count from it, are those of a molecule that has already opened or partly come apart."]}}, "SiOCH": {"cell": "1.45 nm², 109 atoms before the gas, 1×1 k-points and 540 eV", "whole_molecule": {"held_by": "no bond or hydrogen bond, going by distances", "shortest_distances_Å": {"its C to the face's H": 2.1}, "bader_charge_of_the_bound_molecule_e": 0.03, "binding_energy_eV": {"r²SCAN+rVV10": -0.84, "rev-vdW-DF2": -0.77, "optB88-vdW": -1.1, "HSE06-D3(BJ)": -0.97, "ωB97M-V": -0.9, "spread": "0.33 eV (39%)"}, "vibrations": "calculated", "desorption": {"log10_prefactor_per_second_at_250_C": 17.3, "log10_rate_constant_per_second": {"r²SCAN+rVV10": [8.6, 10.3, 11.4], "rev-vdW-DF2": [9.3, 10.9, 11.9], "optB88-vdW": [5.5, 7.8, 9.3], "HSE06-D3(BJ)": [7.0, 9.0, 10.3], "ωB97M-V": [7.8, 9.6, 10.8], "spread": [3.8, 3.1, 2.6]}}}, "fastest_reaction_by_r²SCAN+rVV10_at_250_C": {"equation": "O–H* + Ru(EtCp)₂ → O–Ru(EtCp)* + EtCpH", "doubts": ["Some of these results are doubtful; see the notes after them."], "sort": "exchange of its EtCp with the face's O–H", "lengths_at_its_top_Å": {"O–H, parting": 1.24, "H–C, forming": 1.35, "Ru–O, forming": 2.17}, "barrier_eV": {"r²SCAN+rVV10": 2.02, "rev-vdW-DF2": 1.98, "optB88-vdW": 1.91, "HSE06-D3(BJ)": 2.21, "ωB97M-V": 2.35, "spread": "0.44 eV (22%)"}, "reaction_energy_with_the_by_product_in_the_gas_eV": {"r²SCAN+rVV10": 1.98, "rev-vdW-DF2": 1.89, "optB88-vdW": 1.57, "HSE06-D3(BJ)": 1.96, "ωB97M-V": 2.02, "spread": "0.45 eV (23%)"}, "desorption_barrier_of_the_by_product_eV": {"r²SCAN+rVV10": 1.73, "rev-vdW-DF2": 1.62, "optB88-vdW": 1.71, "HSE06-D3(BJ)": 1.57, "ωB97M-V": 1.57, "spread": "0.16 eV (9%)"}, "vibrations": "calculated", "log10_prefactor_per_second_at_250_C": 12.2, "notes_on_the_results": {"doubts": ["A stretch of its way has no located saddle, and a higher one may lie there."]}}, "log10_rate_of_the_fastest_reaction_per_site_per_second": {"r²SCAN+rVV10": [-18.6, -14.5, -11.5], "rev-vdW-DF2": [-17.8, -13.6, -10.9], "optB88-vdW": [-13.9, -10.6, -8.3], "HSE06-D3(BJ)": [-18.7, -14.3, -11.4], "ωB97M-V": [-19.5, -15.1, -12.5], "spread": [5.6, 4.5, 4.2]}}}, "inhibitor_on_the_clean_surfaces": {"Ru(0001)": {"cell": "1.01 nm², 64 atoms before the gas, 3×3 k-points and 510 eV", "whole_molecule": {"held_by": "3 bonds between its C and the face's Ru and 2 bonds between its N and the face's Ru", "shortest_distances_Å": {"its C to the face's Ru": 2.16, "its N to the face's Ru": 2.14}, "its_most_stretched_bond": "N–C, by 6%", "bader_charge_of_the_bound_molecule_e": -0.42, "binding_energy_eV": {"r²SCAN+rVV10": -2.03, "rev-vdW-DF2": -1.7, "optB88-vdW": -1.55, "spread": "0.48 eV (24%)"}, "vibrations": "calculated", "desorption": {"log10_prefactor_per_second_at_250_C": 18.6, "log10_rate_constant_per_second": {"r²SCAN+rVV10": [-5.2, -0.7, 2.4], "rev-vdW-DF2": [-1.3, 2.6, 5.1], "optB88-vdW": [0.5, 4.0, 6.3], "spread": [5.7, 4.7, 3.9]}}}, "fastest_reaction_by_r²SCAN+rVV10_at_250_C": {"equation": "imidazole → C₃H₃N₂* + H*, by C–H scission", "doubts": ["Some of these results are doubtful; see the notes after them."], "sort": "scission of one of its C–H bonds", "lengths_at_its_top_Å": {"C–H, parting": 1.48}, "bader_charge_of_the_gas's_atoms_at_its_end_e": -0.61, "barrier_eV": {"r²SCAN+rVV10": 0.43, "rev-vdW-DF2": 0.39, "optB88-vdW": 0.39, "spread": "0.04 eV (9%)"}, "top_eV": {"r²SCAN+rVV10": -1.61, "rev-vdW-DF2": -1.31, "optB88-vdW": -1.16, "spread": "0.45 eV (28%)"}, "vibrations": "calculated", "log10_prefactor_per_second_at_250_C": 13.9, "notes_on_the_results": {"doubts": ["By r²SCAN+rVV10 at 250 °C its H could return within a second, so its rate holds only if that H is carried off.", "Another proposed path, which might be lower, came to nothing in DFT."]}}, "log10_rate_of_the_fastest_reaction_per_site_per_second": {"r²SCAN+rVV10": [5.5, 5.4, 5.4], "rev-vdW-DF2": [5.5, 5.4, 5.4], "optB88-vdW": [5.5, 5.4, 5.4], "spread": [0.0, 0.0, 0.0]}, "other_reactions": [{"equation": "imidazole → N₂C₃H₃* + H*, by N–H scission", "r²SCAN+rVV10": {"top_eV": -1.27}}]}, "SiOCH": {"cell": "1.45 nm², 109 atoms before the gas, 1×1 k-points and 540 eV", "whole_molecule": {"held_by": "1 hydrogen bond between its N and the face's H and 1 hydrogen bond between its H and the face's O", "shortest_distances_Å": {"its N to the face's H": 1.59, "its H to the face's O": 1.86}, "bader_charge_of_the_bound_molecule_e": 0.07, "binding_energy_eV": {"r²SCAN+rVV10": -1.08, "rev-vdW-DF2": -1.04, "optB88-vdW": -1.2, "HSE06-D3(BJ)": -1.13, "ωB97M-V": -1.06, "spread": "0.16 eV (15%)"}, "vibrations": "calculated", "desorption": {"log10_prefactor_per_second_at_250_C": 17.5, "log10_rate_constant_per_second": {"r²SCAN+rVV10": [5.8, 8.0, 9.5], "rev-vdW-DF2": [6.3, 8.4, 9.9], "optB88-vdW": [4.3, 6.8, 8.5], "HSE06-D3(BJ)": [5.1, 7.5, 9.1], "ωB97M-V": [6.0, 8.2, 9.7], "spread": [2.0, 1.6, 1.4]}}}, "fastest_reaction_by_r²SCAN+rVV10_at_250_C": {"equation": "OH* + imidazole → N₂C₃H₃* + H₂O", "sort": "condensation of its N–H with the face's O–H group", "lengths_at_its_top_Å": {"N–H, parting": 1.39, "Si–O, parting": 1.78, "H–O, forming": 1.13, "Si–N, forming": 2.07}, "barrier_eV": {"r²SCAN+rVV10": 2.4, "rev-vdW-DF2": 2.35, "optB88-vdW": 2.45, "HSE06-D3(BJ)": 2.47, "ωB97M-V": 2.44, "spread": "0.12 eV (5%)"}, "top_eV": {"r²SCAN+rVV10": 1.32, "rev-vdW-DF2": 1.32, "optB88-vdW": 1.25, "HSE06-D3(BJ)": 1.34, "ωB97M-V": 1.38, "spread": "0.13 eV (10%)"}, "reaction_energy_with_the_by_product_in_the_gas_eV": {"r²SCAN+rVV10": 0.43, "rev-vdW-DF2": 0.42, "optB88-vdW": 0.34, "HSE06-D3(BJ)": 0.35, "ωB97M-V": 0.37, "spread": "0.09 eV (21%)"}, "desorption_barrier_of_the_by_product_eV": {"r²SCAN+rVV10": 0.52, "rev-vdW-DF2": 0.5, "optB88-vdW": 0.55, "HSE06-D3(BJ)": 0.51, "ωB97M-V": 0.5, "spread": "0.05 eV (10%)"}, "vibrations": "calculated", "log10_prefactor_per_second_at_250_C": 12.9}, "log10_rate_of_the_fastest_reaction_per_site_per_second": {"r²SCAN+rVV10": [-14.9, -11.8, -9.8], "rev-vdW-DF2": [-14.8, -11.8, -9.8], "optB88-vdW": [-15.2, -11.2, -9.3], "HSE06-D3(BJ)": [-15.6, -12.1, -10.0], "ωB97M-V": [-15.6, -12.4, -10.3], "spread": [0.8, 1.2, 1.0]}, "other_reactions": [{"equation": "imidazole → N₂C₃H₃* + H*, by N–H scission, opening one of the face's Si–O bonds", "r²SCAN+rVV10": {"top_eV": 1.51}, "notes_on_the_results": {"doubts": ["At 250 °C its product mostly falls back.", "A path with a saddle 0.22 eV lower was passed over, for its poorer product or its other stages."]}}]}}, "inhibitor_layers": {"Ru(0001)": {"form": "a layer of C₃H₃N₂ from imidazole, held by N–Ru and C–Ru bonds (imidazole → C₃H₃N₂* + ½ H₂)", "molecules_in_the_cell": 7, "molecules_per_nm2": 4.4, "height_Å": 3.5, "bonds_to_the_face": {"C–Ru": {"for_each_molecule": 2.4, "mean_Å": 2.39}, "N–Ru": {"for_each_molecule": 1.6, "mean_Å": 2.18}}, "share_of_the_face_hidden_from_above": 0.97, "widest_opening_from_above_Å": 0.8, "widest_opening_with_one_missing_Å": 3.0, "energy_of_adding_the_first_eV": {"r²SCAN+rVV10": -1.72, "rev-vdW-DF2": -1.44, "optB88-vdW": -1.35, "spread": "0.37 eV (22%)"}}, "SiOCH": {"no_layer": "No layer was built, since by r²SCAN+rVV10 the whole molecule leaves within a second even at 100 °C, and no reaction that was found would leave a lasting product within an hour at 1 kPa and up to 400 °C."}}, "precursor_on_a_full_layer": {"Ru(0001)": {"cell": "1.57 nm², with 156 atoms in the slab and its layer, 2×2 k-points and a cutoff of 510 eV", "doubts": ["Some of these results are doubtful; see the notes after them."], "not_searched": ["The clean face's reaction Ru(EtCp)₂ → Ru(EtCp)* + EtCp* wasn't searched here.", "The products of an attack at the N that anchors the inhibitor, with a ligand going to the face's Ru didn't keep their bonds as DFT relaxed them."], "whole_molecule": {"held_by": "no bond or hydrogen bond, going by distances", "shortest_distances_Å": {"its H to an inhibitor's N": 2.43}, "height_of_its_Ru_above_the_undisturbed_layer's_highest_heavy_atom_Å": 2.1, "bader_charge_of_the_bound_molecule_e": 0.01, "binding_energy_eV": {"r²SCAN+rVV10": -0.89, "rev-vdW-DF2": -0.76, "optB88-vdW": -1.03, "spread": "0.27 eV (30%)"}, "vibrations": "estimated", "desorption": {"log10_prefactor_per_second_at_250_C": 18.2, "log10_rate_constant_per_second": {"r²SCAN+rVV10": [9.0, 10.8, 12.0], "rev-vdW-DF2": [10.5, 12.0, 13.0], "optB88-vdW": [7.3, 9.4, 10.8], "spread": [3.2, 2.6, 2.2]}}}, "fastest_reaction_by_r²SCAN+rVV10_at_250_C": {"equation": "Ru(EtCp)₂ → C₁₄H₁₇Ru* + H*, by C–H scission", "doubts": ["Some of these results are doubtful; see the notes after them."], "sort": "scission of one of its C–H bonds", "lengths_at_its_top_Å": {"C–H, parting": 1.5}, "barrier_eV": {"r²SCAN+rVV10": 2.41, "rev-vdW-DF2": 2.26, "optB88-vdW": 2.15, "spread": "0.26 eV (11%)"}, "top_eV": {"r²SCAN+rVV10": 1.52, "rev-vdW-DF2": 1.5, "optB88-vdW": 1.12, "spread": "0.40 eV (26%)"}, "reaction_energy_eV": {"r²SCAN+rVV10": 0.99, "rev-vdW-DF2": 1.04, "optB88-vdW": 0.66, "spread": "0.38 eV (38%)"}, "vibrations": "estimated", "log10_prefactor_per_second_at_250_C": 11.6, "notes_on_the_results": {"doubts": ["By r²SCAN+rVV10 at 250 °C its H could return within a second, so its rate holds only if that H is carried off.", "The search moved inhibitors by up to 3.0 Å across the face, and the energies include that. No barrier to those moves was calculated, so the layer may block more than this shows."]}}, "log10_rate_of_the_fastest_reaction_per_site_per_second": {"r²SCAN+rVV10": [-19.5, -16.3, -14.1], "rev-vdW-DF2": [-19.3, -16.1, -14.0], "optB88-vdW": [-14.8, -12.5, -10.9], "spread": [4.7, 3.8, 3.2]}, "notes_on_the_results": {"doubts": ["The search took the layer to a lower form. Relaxed alone in r²SCAN+rVV10, it lies 0.11 eV lower for the bound precursor, and that energy counts from it. No barrier to the layer's change was calculated."]}}}, "precursor_on_a_layer_with_one_molecule_missing": {"Ru(0001)": {"cell": "1.57 nm², with 148 atoms in the slab and its layer, 2×2 k-points and a cutoff of 510 eV", "doubts": ["Some of these results are doubtful; see the notes after them."], "not_searched": ["The clean face's reaction Ru(EtCp)₂ → Ru(EtCp)* + EtCp* wasn't searched here.", "The products of an attack at the N that anchors the inhibitor, with a ligand going to the face's Ru didn't keep their bonds as DFT relaxed them."], "whole_molecule": {"held_by": "no bond or hydrogen bond, going by distances", "shortest_distances_Å": {"its H to the face's Ru": 2.53}, "height_of_its_Ru_above_the_undisturbed_layer's_highest_heavy_atom_Å": 1.0, "bader_charge_of_the_bound_molecule_e": 0.05, "binding_energy_eV": {"r²SCAN+rVV10": -1.04, "rev-vdW-DF2": -0.85, "optB88-vdW": -1.17, "spread": "0.32 eV (31%)"}, "vibrations": "estimated", "desorption": {"log10_prefactor_per_second_at_250_C": 18.2, "log10_rate_constant_per_second": {"r²SCAN+rVV10": [7.2, 9.3, 10.7], "rev-vdW-DF2": [9.4, 11.1, 12.3], "optB88-vdW": [5.6, 8.1, 9.7], "spread": [3.8, 3.0, 2.6]}}}, "fastest_reaction_by_r²SCAN+rVV10_at_250_C": {"equation": "Ru(EtCp)₂ → C₁₄H₁₇Ru* + H*, by C–H scission", "doubts": ["Some of these results are doubtful; see the notes after them."], "sort": "scission of one of its C–H bonds", "lengths_at_its_top_Å": {"C–H, parting": 1.69}, "barrier_eV": {"r²SCAN+rVV10": 0.67, "rev-vdW-DF2": 0.79, "optB88-vdW": 0.95, "spread": "0.28 eV (42%)"}, "top_eV": {"r²SCAN+rVV10": -0.38, "rev-vdW-DF2": -0.06, "optB88-vdW": -0.22, "spread": "0.32 eV (84%)"}, "reaction_energy_eV": {"r²SCAN+rVV10": -0.44, "rev-vdW-DF2": -0.1, "optB88-vdW": -0.27, "spread": "0.34 eV (77%)"}, "vibrations": "estimated", "log10_prefactor_per_second_at_250_C": 12.2, "notes_on_the_results": {"doubts": ["By r²SCAN+rVV10 at 250 °C its H could return within a second, so its rate holds only if that H is carried off."]}}, "log10_rate_of_the_fastest_reaction_per_site_per_second": {"r²SCAN+rVV10": [3.5, 2.5, 1.8], "rev-vdW-DF2": [-0.2, -0.6, -0.8], "optB88-vdW": [1.7, 1.0, 0.5], "spread": [3.7, 3.1, 2.6]}, "notes_on_the_results": {"doubts": ["The search took the layer to a lower form. Relaxed alone in r²SCAN+rVV10, it lies 0.14 eV lower for the bound precursor, and that energy counts from it. No barrier to the layer's change was calculated."]}}}, "comparison": {"about": "These are calculated steps on ideal slabs, and no forecast of whether or where a film grows, even where the methods agree. A rule that we built on such steps called 22 of 50 published cases of selective deposition rightly (44%), where always saying “no selectivity” gets 25. What follows comes from the same states as the rates above. The precursor's uptake is how often an empty site gains it for at least a second. Where the bound molecule stays that long, every collision is assumed to count, less any that a calculated saddle before that state turns back. Otherwise it's the collisions times the chance of its likeliest reaction that leaves its central atom there. It has a range where a product can fall back or carry that atom off, or where the whole molecule, if it ignored its neighbours, would fill most sites but leaves within a second, as the further step that uses that state up takes a second or no time. Where r²SCAN+rVV10 has a by-product leave within that second, its calculated exit is the further step, and gives no range. By our own criterion the inhibitor stays where a lone molecule takes the layer's form within 100 s at 100 Pa, and then can't return to the gas within a second. A form that loses an H to a metal, or an acidic one to a bare metallic nitride's N or a metal's adsorbed O (whose hop to the metal is assumed), stays instead unless it's over 0.2 eV uphill in free energy, with that H adsorbed or gone as H₂ at 0.1 Pa, and always where we lack the H's energy. The layer is then taken to be complete, unless heat removes one of its molecules, or takes one over the top of a scission on a metal (other than a β hydrogen's), within a second, which may only thin it, and the precursor then has no rate. Nor has it where a form that wouldn't last crosses such a top, or loses one of two fragments other than H, sooner than it returns to the gas. Otherwise, where no form stays the surface is taken to be clean, though a few molecules may still break there, and where only another form does, whose layer wasn't calculated, the precursor has no rate. A layer is full by our own cut-off on what a further molecule gains, and a missing molecule's site is as it was before the inhibitor came. Further bonds, cross-links and reactions of a molecule's leftover ligands are left out, and only a few sorts of loss were searched. A form that has given off a by-product is assumed not to return, though on a hydroxylated oxide it might, by taking a neighbouring OH's proton.", "the_inhibitor's_fate": {"Ru(0001)": {"note": "These leave out its decomposition, which has no calculated rate.", "r²SCAN+rVV10": ["stays unless it decomposes", "stays unless it decomposes", "stays unless it decomposes"], "rev-vdW-DF2": ["stays unless it decomposes", "stays but may not fill its layer", "stays but may not fill its layer"], "optB88-vdW": ["stays unless it decomposes", "stays but may not fill its layer", "stays but may not fill its layer"]}, "SiOCH": {"r²SCAN+rVV10": ["reacts too slowly to stay", "reacts too slowly to stay", "reacts too slowly to stay"], "rev-vdW-DF2": ["reacts too slowly to stay", "reacts too slowly to stay", "reacts too slowly to stay"], "optB88-vdW": ["reacts too slowly to stay", "reacts too slowly to stay", "reacts too slowly to stay"], "HSE06-D3(BJ)": ["reacts too slowly to stay", "reacts too slowly to stay", "reacts too slowly to stay"], "ωB97M-V": ["reacts too slowly to stay", "reacts too slowly to stay", "reacts too slowly to stay"]}}, "log10_of_the_precursor's_uptake_on_Ru(0001)_over_that_on_SiOCH": {"without the inhibitor": {"r²SCAN+rVV10": ["18.8 to 22.8", 18.6, 15.6], "rev-vdW-DF2": ["19.1 to 22.0", 17.8, 15.0], "optB88-vdW": ["14.4 to 18.1", 14.7, 12.4], "spread": [4.7, 3.9, 3.2]}}, "at_250_C": {"the inhibitor": "By r²SCAN+rVV10, on Ru(0001) the inhibitor stays unless it decomposes, and on SiOCH it reacts too slowly to stay. On Ru(0001) the layer's form comes from scission of its N–H bond, but a lone molecule mostly reacts by scission of one of its C–H bonds, from which no way to that form was calculated. On Ru(0001) no rate is given for the layer's loss by heat or H₂. The film's own surface is like Ru(0001), so in this model further doses of the inhibitor would fare on the film as they do there.", "without the inhibitor": "By r²SCAN+rVV10, on Ru(0001) the precursor binds by 3.2 eV and stays, and is assumed to be taken up at every collision, which is an upper limit, as any barrier on its way in is left out. On Ru(0001) its bound state already has a bond far longer than in the gas, and so is partly reacted. On SiOCH the precursor is taken up by reacting (O–H* + Ru(EtCp)₂ → O–Ru(EtCp)* + EtCpH), at under 10^-10 s⁻¹. On SiOCH part of that reaction's way has no calculated top, so the rate may be too high. Its calculated uptake is at least tenfold faster on Ru(0001) by all 3 methods."}}}